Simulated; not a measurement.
{"formula": "Y2ZrPd9", "space_group": "P4/mmm", "property": "orbital make-up of the electronic states", "method": {"name": "r²SCAN, with Löwdin's projections of the states", "program": "our DFT code", "known_error": "In our tests on 61 crystals, our DFT code and VASP agreed within 0.05 eV on a centre and 1 point on a share nine times in ten, but another choice of orbitals often changes a share by 10 to 60% of itself, and typically moves a centre by 0.1 eV, or by 0.3 for an early metal's d and 0.7 for a metal's p."}, "notes": ["Our DFT code projects the states on free atoms' orbitals, made orthogonal by Löwdin's method, and our own script averages over energy, so counts and shares are approximate.", "A shell's centre is the mean energy of the middle 80% of its filled states, over all its element's atoms, and its marks are the means around their 10% and 90% points. Its count includes its share of the bonds, so a formally empty shell has one too.", "Energies are from the Fermi level, and states are counted down to −12 eV, or −17 for Y 4d and Zr 4d. A shell may have gaps between its marks, so its centre is a mean and needn't be a level. Weight in a distant band can pull a mark far out, and the centre too.", "Densities of states are of both spins, and are converged to about 5%, except beside narrow peaks and in dips. Those at the Fermi level are averaged over about 0.1 eV, so beside a steep edge they take in its tail.", "The d shell of Y is wide enough to take in part of the neighbours' states, so its weight in the filled states and at the Fermi level can be too high."], "caution": "Some of these results are doubtful; see the notes after them.", "structure": {"cell": {"a": 4.06, "c": 12.19}, "sites": [["Y", "2g", 0, 0, 0.3325], ["Zr", "1a", 0, 0, 0], ["Pd", "1c", 0.5, 0.5, 0], ["Pd", "2e", 0, 0.5, 0.5], ["Pd", "2h", 0.5, 0.5, 0.3293], ["Pd", "4i", 0, 0.5, 0.1586]], "relaxed_in": "r²SCAN", "starting_structure": "a calculated one from the Alexandria database"}, "values": {"filled_shells": {"Y 4d": {"electrons_per_atom": 2.0, "centre_eV": -2.82, "lower_mark_eV": -4.5, "upper_mark_eV": -0.6}, "Zr 4d": {"electrons_per_atom": 2.7, "centre_eV": -3.12, "lower_mark_eV": -4.9, "upper_mark_eV": -0.6}, "Pd 4d": {"electrons_per_atom": 9.3, "centre_eV": -2.81, "lower_mark_eV": -4.4, "upper_mark_eV": -1.1}}, "states_at_the_fermi_level_per_eV_per_atom": 0.24, "mean_states_per_eV_per_atom_in_ranges_from_the_fermi_level": {"−1.5 to 0 eV": 0.87, "−0.3 to 0 eV": 0.32, "0 to 0.3 eV": 0.21, "0 to 1.5 eV": 0.13}, "shares_at_the_fermi_level_percent": {"Y 4d": 22, "Pd 4d": 19, "Zr 4d": 15, "the rest": 44}, "states_at_the_fermi_level_per_eV_per_atom_of_its_element": {"Y 4d": 0.32, "Zr 4d": 0.45, "Pd 4d": 0.063}}, "ground_state": {"method": "r²SCAN", "program": "our DFT code", "energy_above_hull_meV_per_atom": 0, "magnetic_order": "none"}, "notes_on_the_results": {"notes": ["Within 1.5 eV of the Fermi level the density of states, per eV and atom and averaged over about 0.1 eV, is highest (1.35) at the lower end of that range. Within 1.5 eV of the Fermi level it is lowest (0.047) at +1.20 eV.", "The rest of the states lies in shells that aren't named, such as most elements' outer s, or in no orbital, as between the atoms. At the Fermi level it is so large that the named shells are a poor description. Most metals' empty p shells aren't projected on, so their neighbours' counts and shares take in part of that weight."]}, "run_times": {"this_property": ["Our DFT code, r²SCAN single point with density of states (12 atoms, 243 k-points, 1,536-point k-mesh for the density of states): 25 s on 16 vCPUs (AMD EPYC)."]}}